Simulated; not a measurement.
{"formula": "Y5Zn2Sn", "space_group": "I4/mcm", "property": "electric field gradients and quadrupole couplings", "method": {"name": "r²SCAN", "program": "dft", "known_error": "In our tests on 74 crystals, 83 quadrupole couplings of various elements lay typically 10% from the measured ones, and within 25% four times in five, though small ones can be far off."}, "notes": ["The gradients are for atoms at rest. Vzz is the tensor's principal value of largest size. A coupling is the size of eQVzz/h, for the isotope's tabulated quadrupole moment Q (Stone, IAEA, INDC(NDS)-0833, 2021). A site's number counts its element's sites in the structure's order.", "Spin–orbit coupling is left out, which can move the gradients at and beside Sn. In our tests it moved some heavy elements' by next to nothing, and Bi's in Bi₂Se₃ by over half."], "caution": "Some of these results are doubtful; see the notes after them.", "values": {"sites": {"Y1": {"Vzz_1e21_V_per_m2": 3.79, "asymmetry": 0.0}, "Y2": {"Vzz_1e21_V_per_m2": 1.89, "asymmetry": 0.66}, "Zn": {"Vzz_1e21_V_per_m2": -4.09, "asymmetry": 0.5, "Vzz_axis": "at right angles to c", "isotope": "67Zn", "quadrupole_coupling_size_MHz": 12.1, "highest_NQR_line_MHz": 3.47}, "Sn": {"Vzz_1e21_V_per_m2": -4.73, "asymmetry": 0.0}}}, "structure": {"cell": {"a": 8.06, "c": 13.029}, "sites": [["Y", "4c", 0, 0, 0], ["Y", "16l", 0.1576, 0.6576, 0.1445], ["Zn", "8h", 0.3676, 0.8676, 0], ["Sn", "4a", 0, 0, 0.25]], "relaxed_in": "r²SCAN", "starting_structure": "a calculated one from the Alexandria database"}, "ground_state": {"method": "r²SCAN", "program": "dft", "energy_above_hull_meV_per_atom": 4, "magnetic_order": "none"}, "notes_on_the_results": {"notes": ["At Y1, Y2 and Sn, a coarser mesh of k-points may change the gradient by up to a quarter, or by 0.04 × 10²¹ V/m² where it is small."]}, "run_times": {"this_property": ["r²SCAN single point with electric field gradients (16 atoms, 432 k-points): 12 s on 16 vCPUs (AMD EPYC).", "r²SCAN single point with electric field gradients (16 atoms, 6×6×6 k-mesh): 26 s on 4 vCPUs (AMD EPYC).", "Together these used 4.9 vCPU-minutes."]}}